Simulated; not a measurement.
{"formula": "Cs2AgCrI6", "space_group": "Fm-3m", "property": "orbital make-up of the electronic states", "method": {"name": "r²SCAN+U+rVV10 (U = 1 eV on Cr), with Löwdin's projections of the states", "program": "our DFT code", "known_error": "In our tests on eleven compounds of Cr to Ni, VASP's U, which acts on other orbitals than our DFT code's, gave the d states 1 to 9 points more of the valence edge, in one made the lowest empty state another band's, and moved the d states' centre up by up to 0.4 eV and the anion's p down by up to 0.6 in the five where those were compared, while another choice of orbitals often changes a share by 10 to 60% of itself."}, "notes": ["Our DFT code projects the states on free atoms' orbitals, made orthogonal by Löwdin's method, and our own script averages over energy, so counts and shares are approximate.", "A shell's centre is the mean energy of the middle 80% of its filled states, over all its element's atoms, and its marks are the means around their 10% and 90% points. Its count includes its share of the bonds, so a formally empty shell has one too.", "Energies are from the valence-band top, and states are counted down to −12 eV, or −17 for Cs 5p, Cr 3d and I 5p. A shell may have gaps between its marks, so its centre is a mean and needn't be a level. Weight in a distant band can pull a mark far out, and the centre too.", "The U lowers the filled states of the shell that it acts on and raises the empty ones, so these figures depend on its size.", "The shares of the highest filled and the lowest empty state are means over any states that are degenerate with them. Those within 0.3 eV can differ, since a flatter band nearby can outweigh that state.", "The rest of the states lies in shells that aren't named, such as most elements' outer s, or in no orbital, as between the atoms. Most metals' empty p shells aren't projected on, so their neighbours' counts and shares take in part of that weight.", "The empty d shell of Cs isn't projected on, so the other atoms' shares take in part of that weight.", "These states are calculated without spin–orbit coupling, which would split Cs 5p and I 5p.", "The remaining notes are on the crystal's structure and ground state.", "In our tests on five chlorides and bromides, the gap in r²SCAN with a U was up to 1.5 eV too narrow.", "With spin–orbit coupling a gap in r²SCAN+U+rVV10 is usually too narrow, so it needn't be nearer the real one than the gap without.", "r²SCAN+U+rVV10 can choose the wrong magnetic order, or give one to a crystal that really has none."], "caution": "The crystal's structure or ground state is in some doubt; see the notes after the results.", "structure": {"cell": {"a": 11.494}, "sites": [["Cs", "8c", 0.25, 0.25, 0.25], ["Ag", "4a", 0, 0, 0], ["Cr", "4b", 0.5, 0.5, 0.5], ["I", "24e", 0.2585, 0, 0]], "relaxed_in": "r²SCAN+U+rVV10 (U = 1 eV on Cr)", "starting_structure": "a calculated one from the Alexandria database"}, "values": {"filled_shells": {"Cs 5p": {"electrons_per_atom": 6.0, "centre_eV": -7.43, "lower_mark_eV": -7.5, "upper_mark_eV": -7.4}, "Ag 4d": {"electrons_per_atom": 9.9, "centre_eV": -3.27, "lower_mark_eV": -4.0, "upper_mark_eV": -1.5}, "Cr 3d": {"electrons_per_atom": 4.7, "centre_eV": -2.3, "lower_mark_eV": -3.4, "upper_mark_eV": -1.0}, "I 5p": {"electrons_per_atom": 5.5, "centre_eV": -1.57, "lower_mark_eV": -3.6, "upper_mark_eV": -0.3}}, "shares_within_0.3_eV_of_the_valence_band_top_percent": {"I 5p": 94, "Ag 4d": 4, "Cr 3d": 1, "the rest": 1}, "shares_within_0.3_eV_of_the_conduction_band_bottom_percent": {"Cr 3d": 46, "I 5p": 36, "Ag 4d": 3, "the rest": 15}, "shares_of_the_highest_filled_state_percent": {"I 5p": 100}, "shares_of_the_lowest_empty_state_percent": {"Cr 3d": 52, "I 5p": 25, "Ag 4d": 3, "the rest": 20}}, "ground_state": {"method": "r²SCAN+U+rVV10", "program": "our DFT code", "energy_above_hull_meV_per_atom": 25, "magnetic_order": "antiferromagnetic"}, "notes_on_the_results": {"notes": ["The highest energy at which Cs 5p holds most of the states is −7.35 eV, and the next band begins 2.45 eV above that.", "The remaining notes are on the crystal's structure and ground state.", "In its magnetic order, a distortion strains the crystal by up to 0.4% and shifts atoms by up to 0.02 Å, which is averaged out in the structure that is given.", "The ground state's band edges weren't searched for again with spin–orbit coupling, so its gap with that may be too wide."]}, "run_times": {"this_property": ["Our DFT code, r²SCAN+U+rVV10 single point with density of states (20 atoms, 48 k-points, 245-point k-mesh for the density of states, spin-polarised): 1.8 min on 16 vCPUs (Intel Xeon)."]}}